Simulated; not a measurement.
{"formula": "La6Bi5Te", "space_group": "C2/m", "property": "relaxed structure and formation energy", "method": {"name": "r²SCAN+rVV10", "program": "our DFT code"}, "notes": ["A learned potential took the relaxation's first steps, and DFT finished it. No distortion of lower symmetry was looked for, except any that an order of spins or orbitals brings, so the crystal may be unstable against one.", "The values with spin–orbit coupling rest on a further run, with no atom moved. All the others leave it out. In our tests on six compounds, our DFT code and VASP differed by 0.01 eV per atom on average in the coupling's effect on the formation energy.", "The hull is built from a list of measured and predicted phases of these elements, in the same method. Most of those were relaxed by a learned potential and then loosely by DFT, which in a few left the potential's cell as it was.", "Without spin–orbit coupling, which lowers free atoms of Tl, Pb, Bi and Po, the cohesive energy is too high.", "The states at the Fermi level are averaged over about 0.1 eV.", "A label such as La1 counts that element's sites, in the structure's order.", "The formation energy is relative to double hcp La, rhombohedral Bi and trigonal Te.", "Our list of phases has no other structure of this formula, so none was compared."], "values": {"formation_energy_eV_per_atom": -1.416, "energy_above_hull_meV_per_atom": 0, "cohesive_energy_eV_per_atom": 4.8, "band_gap_eV": 0.0, "states_at_fermi_level_per_eV_per_atom": 0.24, "unenhanced_sommerfeld_coefficient_mJ_per_K2_per_mol_of_atoms": 0.57, "density_g_per_cm3": 7.73, "volume_Å3_per_atom": 35.91, "magnetic_order": "none", "formation_energy_with_spin_orbit_eV_per_atom": -1.404, "band_gap_with_spin_orbit_eV": 0.0, "states_at_fermi_level_with_spin_orbit_per_eV_per_atom": 0.25, "dimensions_of_bonding": 3, "is_polar": false, "nearest_neighbours_Å": {"La–Bi": 3.28, "La–Te": 3.32}, "neighbours": {"La1": "5 Bi (1 at 3.28, 2 at 3.29 and 2 at 3.30 Å) and 1 Te at 3.32 Å", "La2": "5 Bi (1 at 3.29 and 4 at 3.30 Å) and 1 Te at 3.32 Å", "Bi1": "6 La (2 at 3.28 and 4 at 3.30 Å) [octahedron]", "Bi2": "6 La (4 at 3.29 and 2 at 3.30 Å) [octahedron]", "Bi3": "6 La at 3.30 Å [octahedron]", "Te": "6 La at 3.32 Å [TeLa₆ octahedron]"}, "lowest_mixture_of_other_formulas": [{"formula": "La4Bi3Te", "space_group": "I4/mmm", "share_of_atoms": 0.667, "formation_energy_eV_per_atom": -1.465, "structure_is_from": "Alexandria"}, {"formula": "LaBi", "space_group": "Fm-3m", "share_of_atoms": 0.333, "formation_energy_eV_per_atom": -1.305, "structure_is_from": "the Materials Project"}], "energy_above_that_mixture_meV_per_atom": -5}, "structure": {"cell": {"a": 8.082, "b": 13.997, "c": 8.082, "beta": 109.48}, "sites": [["La", "4i", 0.2484, 0, 0.7515], ["La", "8j", 0.2485, 0.1677, 0.2486], ["Bi", "2a", 0, 0, 0], ["Bi", "4g", 0, 0.334, 0], ["Bi", "4h", 0, 0.1669, 0.5], ["Te", "2d", 0, 0.5, 0.5]], "relaxed_in": "r²SCAN+rVV10", "before_relaxation": {"source": "a calculated one from the Alexandria database", "space_group": "C2/m", "cell": {"a": 8.118, "b": 14.054, "c": 8.117, "beta": 109.45}, "sites": [["La", "4i", 0.2494, 0, 0.7514], ["La", "8j", 0.2492, 0.1672, 0.2492], ["Bi", "2a", 0, 0, 0], ["Bi", "4g", 0, 0.3336, 0], ["Bi", "4h", 0, 0.1667, 0.5], ["Te", "2d", 0, 0.5, 0.5]]}}, "notes_on_the_results": {"notes": ["The relaxed crystal is itself among the listed phases, one from Alexandria.", "No lower state came from starting with parallel spins."], "on_the_method": {"known_error": "On compounds with a large volume per atom in our tests, it missed measured formation enthalpies by 0.06 eV per atom and volumes by 1.7% on average. Its competing phases and elements may have used any of our builds. Put on one zero, their energies agreed within 0.13 meV per atom in nine of ten, but about one magnetic run in fifty ended in another state."}}, "run_times": {"relaxation_and_ground_state": ["The learned potential PET-MAD, first guess at the structure, which DFT may not use (12 atoms): 16 s on 4 vCPUs (AMD EPYC).", "Our DFT code, r²SCAN+rVV10 single point (12 atoms, 3×3×3 k-mesh, spin-polarised): 25 s on 4 vCPUs (AMD EPYC).", "Our DFT code, r²SCAN+rVV10 single point, 3 runs (12 atoms, 100 k-points, light settings): from 5 s to 15 s (spin-polarised) on 16 vCPUs (AMD EPYC), summing to 33 s.", "Our DFT code, r²SCAN+rVV10 relaxation, 2 runs (12 atoms): 23 s (100 k-points, 5 steps) and 29 s (6×6×6 k-mesh, 4 steps) on 16 vCPUs (AMD EPYC).", "Our DFT code, r²SCAN+rVV10 single point with band energies (12 atoms, 96 k-points, bands at 150 k-points): 22 s on 16 vCPUs (AMD EPYC).", "Our DFT code, r²SCAN+rVV10 single point with density of states (12 atoms, 60 k-points, 480-point k-mesh for the density of states): 17 s on 16 vCPUs (AMD EPYC).", "Our DFT code, r²SCAN+rVV10+SOC single point with density of states (12 atoms, 60 k-points, 480-point k-mesh for the density of states): 1.7 min on 16 vCPUs (AMD EPYC).", "Together these used 62 vCPU-minutes."]}}